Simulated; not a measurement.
{"formula": "Mg2VNi3Sb3", "space_group": "Cc", "property": "relaxed structure and formation energy", "method": {"name": "r²SCAN", "program": "dft", "known_error": "On compounds other than oxides and halides in our tests, it missed measured formation enthalpies by 0.06 eV per atom and volumes by 1.6% on average. Its competing phases and elements may have used one too. Put on one zero, their energies agreed within 0.13 meV per atom in nine of ten, but about one magnetic run in fifty ended in another state."}, "notes": ["A learned potential took the relaxation's first steps, and DFT finished it. No distortion of lower symmetry was looked for, except any that an order of spins or orbitals brings, so the crystal may be unstable against one.", "The values with spin–orbit coupling rest on a further run, with no atom moved. All the others leave it out.", "The hull is built from a list of measured and predicted phases of these elements, in the same method. Most of those were relaxed by a learned potential and then loosely by DFT, which in a few left the potential's cell as it was.", "In our tests the cohesive energies of 22 transition metals missed by 0.4 eV per atom on average, and a compound carries its elements' errors in proportion.", "A label such as Mg1 counts that element's sites, in the structure's order."], "caution": "Some of these results are doubtful; see the notes after them.", "values": {"formation_energy_eV_per_atom": -0.429, "energy_above_hull_meV_per_atom": 0, "cohesive_energy_eV_per_atom": 3.73, "band_gap_eV": 0.43, "gap_is_direct": true, "least_direct_gap_eV": 0.43, "density_g_per_cm3": 6.76, "volume_Å3_per_atom": 17.48, "magnetic_order": "none", "formation_energy_with_spin_orbit_eV_per_atom": -0.426, "band_gap_with_spin_orbit_eV": 0.43, "least_direct_gap_with_spin_orbit_eV": 0.43, "dimensions_of_bonding": 3, "is_polar": true, "nearest_neighbours_Å": {"V–Ni": 2.39, "Ni–Sb": 2.5, "Mg–Ni": 2.62}, "neighbours": {"Mg1 and Mg2": "4 Ni at 2.62 to 2.69 Å and 6 Sb at 2.93 to 2.99 Å", "V": "4 Ni (2 at 2.39, 1 at 2.48 and 1 at 2.52 Å) and 6 Sb at 2.95 to 3.02 Å", "Ni1 and Ni2": "1 V at 2.39 Å, 4 Sb at 2.54 to 2.71 Å and 3 Mg at 2.62 to 2.64 Å", "Ni3": "2 V at 2.48 and 2.52 Å, 4 Sb (2 at 2.50, 1 at 2.61 and 1 at 2.63 Å) and 2 Mg at 2.68 and 2.69 Å", "Sb1 and Sb2": "4 Ni at 2.50 to 2.71 Å, 4 Mg at 2.93 to 2.99 Å and 2 V at 2.97 to 3.02 Å", "Sb3": "4 Ni (3 at 2.54 and 1 at 2.61 Å), 2 V at 2.95 and 2.99 Å and 4 Mg (1 at 2.96, 2 at 2.97 and 1 at 2.98 Å)"}, "shortest_distances_of_other_pairs_Å": {"Ni–Ni": 3.92}, "lowest_mixture_of_other_formulas": [{"formula": "MgNiSb", "space_group": "F-43m", "share_of_atoms": 0.667, "formation_energy_eV_per_atom": -0.439, "structure_is_from": "the Materials Project"}, {"formula": "NiSb", "space_group": "P6_3/mmc", "share_of_atoms": 0.156, "formation_energy_eV_per_atom": -0.255, "structure_is_from": "the Materials Project"}, {"formula": "V3Sb", "space_group": "Pm-3n", "share_of_atoms": 0.133, "formation_energy_eV_per_atom": -0.278, "structure_is_from": "the Materials Project"}, {"formula": "VNi3", "space_group": "I4/mmm", "share_of_atoms": 0.044, "formation_energy_eV_per_atom": -0.223, "structure_is_from": "the Materials Project"}], "energy_above_that_mixture_meV_per_atom": -50}, "structure": {"cell": {"a": 7.28, "b": 12.596, "c": 7.276, "beta": 109.42}, "sites": [["Mg", "4a", 0, 0.0834, 0], ["Mg", "4a", 0.0065, 0.2497, 0.5001], ["V", "4a", 0.0076, 0.4165, 0.0053], ["Ni", "4a", 0.3564, 0.4161, 0.1193], ["Ni", "4a", 0.3884, 0.2377, 0.6196], ["Ni", "4a", 0.3913, 0.0743, 0.1388], ["Sb", "4a", 0.2506, 0.0823, 0.7566], ["Sb", "4a", 0.2551, 0.4137, 0.7485], ["Sb", "4a", 0.2571, 0.2462, 0.2502]], "relaxed_in": "r²SCAN", "before_relaxation": {"source": "a calculated one from the Open Quantum Materials Database", "space_group": "Cc", "cell": {"a": 7.329, "b": 12.672, "c": 7.315, "beta": 109.43}, "sites": [["Mg", "4a", 0, 0.0833, 0], ["Mg", "4a", 0.0059, 0.2495, 0.5], ["V", "4a", 0.0066, 0.4164, 0.0044], ["Ni", "4a", 0.3575, 0.4162, 0.1197], ["Ni", "4a", 0.3871, 0.2387, 0.6198], ["Ni", "4a", 0.3899, 0.075, 0.1373], ["Sb", "4a", 0.2511, 0.0819, 0.756], ["Sb", "4a", 0.2534, 0.4142, 0.7483], ["Sb", "4a", 0.2565, 0.2462, 0.2498]]}}, "notes_on_the_results": {"notes": ["With a gap as narrow as this crystal's, r²SCAN can put the wrong valley lowest, as it does in Ge.", "The formation energy is relative to hcp Mg, bcc V, ferromagnetic fcc Ni and rhombohedral Sb.", "Another structure of this formula, one from our own calculations in space group Imm2, lies 1 meV per atom above the crystal, which counts as a tie, and has nearly the same volume.", "No moments survive from a start with parallel spins.", "The band gap is direct, at the zone-boundary point k = (0, 1, 0). Here k is in the reciprocal axes of the conventional cell.", "Without spin–orbit coupling, a narrow gap in r²SCAN of a compound of Sb, Te, Hg or Tl can be too wide as well as too narrow."]}, "run_times": {"relaxation_and_ground_state": ["The learned potential PET-OMat, first guess at the structure, which DFT may not use (18 atoms): 14 s on 4 vCPUs (AMD EPYC).", "r²SCAN single point, 2 runs (18 atoms): 28 s (36 k-points) and 61 s (32 k-points, spin-polarised) on 4 vCPUs (AMD EPYC).", "r²SCAN single point, 2 runs (18 atoms): 22 s (5×5×5 k-mesh) and 29 s (192 k-points) on 16 vCPUs (AMD EPYC).", "r²SCAN relaxation (18 atoms, 63 k-points, 5 steps): 25 s on 16 vCPUs (AMD EPYC).", "r²SCAN single point with band energies (18 atoms, 84 k-points, bands at 151 k-points): 48 s on 16 vCPUs (AMD EPYC).", "r²SCAN single point with band energies (18 atoms, 84 k-points, bands at 5 k-points): 52 s on 4 vCPUs (AMD EPYC).", "r²SCAN+SOC single point with band energies (18 atoms, 36 k-points, bands at 10 k-points): 48 s on 16 vCPUs (AMD EPYC).", "Together these used 56 vCPU-minutes."]}}